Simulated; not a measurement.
{"formula": "LaNiIrGa2", "space_group": "I-4m2", "property": "Bader charges", "method": {"name": "r²SCAN, with Bader's analysis of the density", "program": "our DFT code", "known_error": "In our tests on over 100 crystals, our DFT code's and VASP's mean charges of an element differed by 0.01 e in the median, and by about 0.3 e at most, in perchlorates, where our DFT code's match a calculation with all the electrons."}, "notes": ["A Bader charge is not an oxidation state: in a salt it's usually smaller, and in an alloy it also counts how the atoms share the space.", "Our own script averages the atoms' charges, and gives any maximum of the density on a bond between two like atoms of a non-metal or metalloid to those atoms.", "Electrons between the atoms, as in an electride, count as an atom's unless the density has a maximum there.", "The values leave out spin–orbit coupling."], "caution": "The crystal's structure or ground state is in some doubt; see the notes after the results.", "structure": {"cell": {"a": 4.163, "c": 10.528}, "sites": [["La", "2a", 0, 0, 0], ["Ni", "2c", 0, 0.5, 0.25], ["Ir", "2d", 0, 0.5, 0.75], ["Ga", "4e", 0, 0, 0.3711]], "relaxed_in": "r²SCAN", "starting_structure": "a calculated one from the Alexandria database"}, "values": {"mean_charges_e": {"La": 1.56, "Ni": -0.29, "Ir": -1.22, "Ga": -0.02}, "mean_basin_volumes_Å3": {"La": 21.4, "Ni": 14.8, "Ir": 22.9, "Ga": 16.0}}, "ground_state": {"method": "r²SCAN", "program": "our DFT code", "energy_above_hull_meV_per_atom": 34, "magnetic_order": "none"}, "notes_on_the_results": {"notes": ["The remaining notes are on the crystal's structure and ground state.", "Another structure of this formula, one built by analogy with a form of LaNiRhGa₂, in space group P4/nmm, lies 33 meV per atom below the crystal."]}, "run_times": {"this_property": ["Our DFT code, r²SCAN single point with Bader charges (5 atoms, 972 k-points): 31 s on 4 vCPUs (Intel Xeon)."]}}